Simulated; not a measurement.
{"formula": "Ca2Co2CP2", "space_group": "C2/m", "property": "orbital make-up of the electronic states", "method": {"name": "r²SCAN, with Löwdin's projections of the states", "program": "our DFT code", "known_error": "In our tests on 61 crystals, our DFT code and VASP agreed within 0.05 eV on a centre and 1 point on a share nine times in ten, but another choice of orbitals often changes a share by 10 to 60% of itself, and typically moves a centre by 0.1 eV, or by 0.3 for an early metal's d and 0.7 for a metal's p."}, "notes": ["Our DFT code projects the states on free atoms' orbitals, made orthogonal by Löwdin's method, and our own script averages over energy, so counts and shares are approximate.", "A shell's centre is the mean energy of the middle 80% of its filled states, over all its element's atoms, and its marks are the means around their 10% and 90% points. Its count includes its share of the bonds, so a formally empty shell has one too.", "Energies are from the Fermi level, and states are counted down to −12 eV, or −17 for C 2p and P 3p. A shell may have gaps between its marks, so its centre is a mean and needn't be a level. Weight in a distant band can pull a mark far out, and the centre too.", "Densities of states are of both spins, and are converged to about 5%, except beside narrow peaks and in dips. Those at the Fermi level are averaged over about 0.1 eV, so beside a steep edge they take in its tail.", "The rest of the states lies in shells that aren't named, such as most elements' outer s, or in no orbital, as between the atoms. Most metals' empty p shells aren't projected on, so their neighbours' counts and shares take in part of that weight.", "The empty d shell of Ca is projected on for the shares, and not for the counts.", "The d shell of Ca is wide enough to take in part of the neighbours' states, so its weight at the Fermi level can be too high.", "The remaining notes are on the crystal's structure and ground state.", "r²SCAN puts the magnetic metals Cr, Fe and Co too low in energy beside many of their compounds, so one that has been made can seem unstable, most of all where that element is among its competing phases."], "caution": "The crystal's structure or ground state is in some doubt; see the notes after the results.", "structure": {"cell": {"a": 10.578, "b": 3.764, "c": 6.678, "beta": 125.23}, "sites": [["Ca", "4i", 0.4396, 0, 0.6875], ["Co", "4i", 0.1857, 0, 0.0699], ["C", "2a", 0, 0, 0], ["P", "4i", 0.187, 0, 0.7381]], "relaxed_in": "r²SCAN", "starting_structure": "a calculated one from the Alexandria database"}, "values": {"filled_shells": {"Co 3d": {"electrons_per_atom": 7.9, "centre_eV": -2.79, "lower_mark_eV": -5.0, "upper_mark_eV": -0.9}, "C 2p": {"electrons_per_atom": 3.4, "centre_eV": -4.08, "lower_mark_eV": -5.5, "upper_mark_eV": -1.5}, "P 3p": {"electrons_per_atom": 4.2, "centre_eV": -3.92, "lower_mark_eV": -5.6, "upper_mark_eV": -1.1}}, "states_at_the_fermi_level_per_eV_per_atom": 0.38, "mean_states_per_eV_per_atom_in_ranges_from_the_fermi_level": {"−1.5 to 0 eV": 0.49, "−0.3 to 0 eV": 0.43, "0 to 0.3 eV": 0.47, "0 to 1.5 eV": 0.55}, "shares_at_the_fermi_level_percent": {"Co 3d": 49, "P 3p": 23, "Ca 3d": 13, "C 2p": 8, "the rest": 7}, "states_at_the_fermi_level_per_eV_per_atom_of_its_element": {"Ca 3d": 0.18, "Co 3d": 0.64, "C 2p": 0.21, "P 3p": 0.3}}, "ground_state": {"method": "r²SCAN", "program": "our DFT code", "energy_above_hull_meV_per_atom": 112, "magnetic_order": "antiferromagnetic"}, "notes_on_the_results": {"notes": ["Within 1.5 eV of the Fermi level the density of states, per eV and atom and averaged over about 0.1 eV, is highest (0.72) at +1.00 eV. Within 1.5 eV of the Fermi level it is lowest (0.36) at −0.05 eV.", "The remaining notes are on the crystal's structure and ground state.", "DFT often gives a metal weak moments that the real one lacks, so this one's may not be real."]}, "run_times": {"this_property": ["Our DFT code, r²SCAN single point with density of states, 2 runs (14 atoms, 400 k-points, 2,268-point k-mesh for the density of states, spin-polarised): 3.0 to 3.2 min each on 16 vCPUs (Intel Xeon).", "Of these, the runs added for the analysis of the shells (methods run: r²SCAN) used 47 vCPU-minutes.", "Of these, the runs added for the analysis of the Fermi level (methods run: r²SCAN) used 52 vCPU-minutes.", "A calculation may also rest on runs that weren't added for it."]}}